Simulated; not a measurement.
{"formula": "Ca2YCu9", "space_group": "P6_3/mmc", "property": "electric field gradients and quadrupole couplings", "method": {"name": "r²SCAN", "program": "dft", "known_error": "In our tests on 74 crystals, 83 quadrupole couplings of various elements lay typically 10% from the measured ones, and within 25% four times in five, though small ones can be far off."}, "notes": ["The gradients are for atoms at rest. Vzz is the tensor's principal value of largest size. A coupling is the size of eQVzz/h, for the isotope's tabulated quadrupole moment Q (Stone, IAEA, INDC(NDS)-0833, 2021). A site's number counts its element's sites in the structure's order."], "caution": "Some of these results are doubtful; see the notes after them.", "values": {"sites": {"Ca": {"Vzz_1e21_V_per_m2": -0.75, "asymmetry": 0.0, "isotope": "43Ca", "quadrupole_coupling_size_MHz": 0.739, "highest_NQR_line_MHz": 0.158}, "Y": {"Vzz_1e21_V_per_m2": 6.7, "asymmetry": 0.0}, "Cu1": {"Vzz_1e21_V_per_m2": -5.57, "asymmetry": 0.0, "Vzz_axis": "along c", "isotope": "63Cu", "quadrupole_coupling_size_MHz": 29.7, "highest_NQR_line_MHz": 14.8}, "Cu2": {"Vzz_1e21_V_per_m2": -3.65, "asymmetry": 0.0, "Vzz_axis": "along c", "isotope": "63Cu", "quadrupole_coupling_size_MHz": 19.4, "highest_NQR_line_MHz": 9.7}, "Cu3": {"Vzz_1e21_V_per_m2": -3.52, "asymmetry": 0.0, "Vzz_axis": "along c", "isotope": "63Cu", "quadrupole_coupling_size_MHz": 18.7, "highest_NQR_line_MHz": 9.36}, "Cu4": {"Vzz_1e21_V_per_m2": 4.07, "asymmetry": 0.81, "Vzz_axis": "at right angles to c", "isotope": "63Cu", "quadrupole_coupling_size_MHz": 21.6, "highest_NQR_line_MHz": 11.9}}}, "structure": {"cell": {"a": 5.086, "c": 16.814}, "sites": [["Ca", "4f", "1/3", "2/3", 0.0386], ["Y", "2c", "1/3", "2/3", 0.25], ["Cu", "2a", 0, 0, 0], ["Cu", "2b", 0, 0, 0.25], ["Cu", "2d", "1/3", "2/3", 0.75], ["Cu", "12k", 0.1661, 0.3322, 0.6298]], "relaxed_in": "r²SCAN", "starting_structure": "a guess, made by putting other elements into another crystal's structure, and relaxing or resizing it with learned potentials"}, "ground_state": {"method": "r²SCAN", "program": "dft", "energy_above_hull_meV_per_atom": 23, "magnetic_order": "none"}, "notes_on_the_results": {"notes": ["By Löwdin's projections, Cu1's d orbitals hold 9.76 electrons, and dxy + dx²−y² − (dxz + dyz)/2 − dz² is 0.00, with z along the axis of Vzz; Cu2's d orbitals hold 9.75 electrons, and dxy + dx²−y² − (dxz + dyz)/2 − dz² is 0.00, with z along the axis of Vzz; Cu4's d orbitals hold 9.76 electrons, and dxy + dx²−y² − (dxz + dyz)/2 − dz² is 0.00, with z along the axis of Vzz. These counts move charge from anions to cations, so they compare only between sites with like neighbours, and to about 0.03 electron. A positive imbalance makes Vzz more positive, but uneven p orbitals, which aren't counted, often outweigh it.", "At Ca and Y, a coarser mesh of k-points may change the gradient by up to a quarter, or by 0.04 × 10²¹ V/m² where it is small.", "Where the asymmetry is near 1, Vzz's sign and axis say little."]}, "run_times": {"this_property": ["r²SCAN single point with electric field gradients, 2 runs (24 atoms): 29 s (300 k-points) and 67 s (676 k-points) on 16 vCPUs (Intel Xeon).", "r²SCAN single point (24 atoms, 300 k-points): 15 s on 16 vCPUs (AMD EPYC).", "Together these used 30 vCPU-minutes."]}}